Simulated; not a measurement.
{"formula": "Cu6AuAl2", "space_group": "P-1", "property": "Bader charges", "method": {"name": "r²SCAN, with Bader's analysis of the density", "program": "our DFT code", "known_error": "In our tests on over 100 crystals, our DFT code's and VASP's mean charges of an element differed by 0.01 e in the median, and by about 0.3 e at most, in perchlorates, where our DFT code's match a calculation with all the electrons."}, "notes": ["Sites are numbered by element in the order of the structure's list, and are given only where an element's atoms differ by 0.05 e or more.", "A Bader charge is not an oxidation state: in a salt it's usually smaller, and in an alloy it also counts how the atoms share the space.", "Our own script averages the atoms' charges, and gives any maximum of the density on a bond between two like atoms of a non-metal or metalloid to those atoms.", "Electrons between the atoms, as in an electride, count as an atom's unless the density has a maximum there.", "The values leave out spin–orbit coupling."], "structure": {"cell": {"a": 4.461, "b": 4.574, "c": 5.962, "alpha": 83.03, "beta": 74.72, "gamma": 78.74}, "sites": [["Cu", "2i", 0.11, 0.2279, 0.5464], ["Cu", "2i", 0.2333, 0.4363, 0.1172], ["Cu", "2i", 0.3358, 0.66, 0.6608], ["Au", "1a", 0, 0, 0], ["Al", "2i", 0.4416, 0.8787, 0.2397]], "relaxed_in": "r²SCAN", "starting_structure": "a calculated one from the Alexandria database"}, "values": {"mean_charges_e": {"Cu": -0.3, "Au": -1.52, "Al": 1.66}, "charges_of_unlike_sites_e": {"Cu1": -0.36, "Cu2": -0.22, "Cu3": -0.33}, "mean_basin_volumes_Å3": {"Cu": 13.1, "Au": 21.9, "Al": 7.2}}, "ground_state": {"method": "r²SCAN", "program": "our DFT code", "energy_above_hull_meV_per_atom": 28, "magnetic_order": "none"}, "run_times": {"this_property": ["Our DFT code, r²SCAN single point with Bader charges (9 atoms, 792 k-points): 31 s on 16 vCPUs (AMD EPYC)."]}}